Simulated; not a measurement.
{"material": "Pm-3m BaNbO₃(111) on R-3m Sb(0001)", "family": "joints between two conductors", "design": {"substrate": "Sb", "film": "BaNbO3", "fit": 1}, "method": "One abrupt interface between two stoichiometric slabs in vacuum, at 0 K, with the film strained to the substrate. Indices are on the axes of each space group's standard setting. Each crystal was relaxed beforehand in r²SCAN+rVV10 in VASP. The learned potential PET-MAD ranked its faces and endings, and with D3 chose the arrangement, and but for magnetic metals and some other magnets set the film's thinning and inner displacements and each slab's far face, which DFT holds as they are. r²SCAN+rVV10 in our DFT code (PAW, 480 eV, dipole correction) relaxed up to 6 Å on each side of the interface, and the same atoms of each slab alone, for up to three pairs of endings. The values are those of the pair with the highest work of separation less the cost of its two cuts, which is the potential's less what the bare slabs gain in DFT.", "check_against_measurements": {"summary": "The works were compared with published values for 30 pairs. The 6 pairs of solid elements, whose values rest on estimated surface energies, were 0.27 J/m² off (root mean square), but the 24 of a metal on a carbide, nitride or boride, mostly measured as liquid drops and then raised by 28% (the median by which the solid metals' calculated surface energies exceed their liquids' measured surface tensions), were 1.3 J/m² too high on average, and their differences hardly beat predicting none (1.15 against 1.26 J/m²). The work functions of 41 faces, nearly all of elements, were 0.31 eV off, and 0.11 eV too low on average. Works between other compounds, and the distance, are unchecked. About a fifth of the library was added after this comparison: most of its magnets, ordered alloys and semimetals, every crystal of over 24 atoms, and those with Pr, Nd or a noble gas.", "properties": {"work of separation": {"bar": "missed, with an error in a change of 1.18 J/m², against a bar of 0.45 and 1.44 for predicting no change", "least_change_taken_as_resolved": "1.45 J/m²"}, "contact potential": {"bar": "missed, with an error in a change of 0.41 eV, against a bar of 0.30 and 0.82 for predicting no change", "least_change_taken_as_resolved": "0.45 eV"}}}, "warnings": ["BaNbO₃ is taken to have no magnetic order, and so has no spin here, whether or not r²SCAN would give it a moment.", "Nothing tests how far the two crystals would react in time, or whether this interface could be grown. Other faces, endings or oxygen contents can give very different values."], "caution": "Some of these results are doubtful; see the notes after them.", "substrate": {"formula": "Sb", "space_group": "R-3m", "lattice_lengths_A": [4.33, 4.33, 11.337], "face": "(0001)", "cells_in_the_ending": 1, "outer_planes_before_relaxing": "Sb, Sb at 1.5 Å", "bare_work_function_eV": 4.27}, "film": {"formula": "BaNbO3", "space_group": "Pm-3m", "lattice_lengths_A": [4.087, 4.087, 4.087], "face": "(111)", "cells_in_the_ending": 1, "outer_planes_before_relaxing": "Nb, BaO₃ at 1.2 Å, Nb at 2.4 Å", "on_the_relaxed_bare_face": "each element's outermost atom lies at a depth of 0.0 Å for Nb, 0.8 Å for O and 1.0 Å for Ba", "note": "The lattice lengths are the unstrained crystal's, and the bare levels the strained film's.", "bare_work_function_eV": 4.13}, "fit": "4 cells of BaNbO₃(111) on 7 of Sb(0001), with [1-10] along [41-50], in 113.6 Å² and 156 atoms; the film is strained by −0.9% and −0.9% in the plane and +0.9% along its normal", "values": {"work_of_separation_J_per_m2": 1.78, "shortest_distance_across_A": 2.84, "contact_potential_eV": -0.15}, "standard_errors": {}, "definitions": {"work_of_separation_J_per_m2": "The energy to part the interface into two relaxed slabs, with the film still strained.", "shortest_distance_across_A": "The shortest distance between an atom of the substrate and one of the film.", "contact_potential_eV": "The film's work function less the substrate's, on the bare faces that join."}, "search": ["the learned potential PET-MAD, with D3's dispersion, relaxed 32 placings of 2 pairs of endings, and has a work of separation of 1.73 J/m² for this one", "Sb ends, before relaxing and in one cell of its face, in Sb, Sb at 1.5 Å", "BaNbO₃ ends, before relaxing and in one cell of its face, in Nb, BaO₃ at 1.2 Å, Nb at 2.4 Å"], "other_endings": ["in the same DFT with BaNbO₃ ending in BaO₃, Nb at 1.2 Å, BaO₃ at 2.4 Å, which ranks 1.35 J/m² behind: contact potential −2.31 eV and work of separation 0.42 J/m², with a bare work function of 1.96 eV for BaNbO₃ and Ba–Sb nearest across (its joined cell's furthest atom, of Ba, moved 0.56 Å)"], "bonding": "shortest distance across 2.84 Å (Nb–Sb, the film's atom first); contacts within 1.17 times their covalent radii and 0.7 Å of both atoms' shortest: Nb–Sb 7.9 per nm² at 2.84–3.05 Å, Ba–Sb 2.6 per nm² at 3.37–3.42 Å", "structure": {"cell_A": [[-2.165, 11.249, 0.0], [-8.659, -7.499, 0.0], [0.0, 0.0, 40.32]], "symbols": "Sb Sb Sb Sb Sb Sb Sb Sb Sb Sb Sb Sb Sb Sb Sb Sb Sb Sb Sb Sb Sb Sb Sb Sb Sb Sb Sb Sb Sb Sb Sb Sb Sb Sb Sb Sb Sb Sb Sb Sb Sb Sb Sb Sb Sb Sb Sb Sb Sb Sb Sb Sb Sb Sb Sb Sb Ba O O O Nb Ba O O O Nb Ba O O O Nb Ba O O O Nb Ba O O O Nb Ba O O O Nb Ba O O O Nb Ba O O O Nb Ba O O O Nb Ba O O O Nb Ba O O O Nb Ba O O O Nb Ba O O O Nb Ba O O O Nb Ba O O O Nb Ba O O O Nb Ba O O O Nb Ba O O O Nb Ba O O O Nb Ba O O O Nb", "substrate_atoms": 56, "positions_from_the_learned_potential_A": [[-6.49, -3.74, 7.24], [-4.33, -2.49, 8.74], [-6.49, -1.25, 11.06], [-4.33, -0.0, 12.55], [-4.33, -2.5, 14.82], [-6.51, -1.25, 16.33], [-6.67, -3.64, 19.71], [-3.9, -3.03, 20.3], [-8.66, 0.01, 7.24], [-6.49, 1.25, 8.74], [-8.65, 2.5, 11.06], [-6.49, 3.75, 12.55], [-6.49, 1.25, 14.82], [-8.67, 2.53, 16.29], [-8.78, 0.17, 18.54], [-6.85, 1.53, 20.26], [-4.33, 0.01, 7.24], [-2.16, 1.25, 8.74], [-4.32, 2.5, 11.06], [-2.16, 3.75, 12.55], [-2.16, 1.25, 14.82], [-4.32, 2.51, 16.34], [-4.27, -0.0, 19.89], [-1.39, 1.82, 20.35], [-6.49, 3.75, 7.24], [-4.33, 5.0, 8.74], [-6.49, 6.25, 11.06], [-4.33, 7.5, 12.55], [-4.33, 5.0, 14.82], [-6.41, 6.3, 16.37], [-6.58, 3.73, 18.4], [-4.45, 4.92, 19.94], [-8.66, -7.49, 7.24], [-8.66, 5.0, 8.74], [-8.65, -5.0, 11.06], [-6.49, -3.75, 12.55], [-8.66, 5.0, 14.82], [-8.67, -5.03, 16.33], [-0.08, 0.02, 18.54], [-8.69, 4.72, 20.11], [-2.16, 3.75, 7.24], [-8.66, -2.49, 8.74], [-2.16, 6.25, 11.06], [-8.66, -0.0, 12.55], [-8.66, -2.5, 14.82], [-2.1, 6.26, 16.3], [-2.14, 3.84, 18.51], [-9.59, -1.82, 20.4], [-4.33, 7.5, 7.24], [-2.16, 8.75, 8.74], [-2.16, -1.25, 11.06], [-2.16, 11.25, 12.55], [-2.16, 8.75, 14.82], [-2.17, -1.28, 16.34], [-4.31, 7.36, 18.3], [-2.06, 8.9, 20.29], [-7.63, -2.81, 33.08], [-2.23, 8.45, 32.72], [-1.69, 5.6, 32.73], [-8.15, -0.0, 32.73], [-2.22, 4.06, 31.89], [-9.8, -0.32, 30.67], [-6.56, -4.05, 30.39], [-7.09, -1.28, 30.39], [-9.23, -3.13, 30.38], [-7.63, -2.82, 29.36], [-2.22, 4.06, 28.09], [-8.71, -1.57, 28.09], [-8.17, -4.38, 28.09], [-2.76, 6.87, 28.09], [-9.79, -0.32, 26.93], [-7.63, -2.83, 25.78], [-2.2, 8.42, 25.76], [-1.67, 5.63, 25.74], [-8.18, -0.03, 25.73], [-2.25, 4.08, 24.48], [-9.8, -0.28, 23.43], [-6.56, -4.07, 23.33], [-7.05, -1.26, 23.23], [-9.23, -3.17, 23.39], [-7.66, -2.81, 22.3], [-8.72, 2.81, 33.08], [-1.15, 2.82, 32.72], [-0.6, -0.03, 32.73], [-7.06, -5.63, 32.73], [-3.3, 9.68, 31.89], [-8.71, -5.94, 30.67], [-7.64, 1.57, 30.39], [-8.18, 4.35, 30.39], [-10.31, 2.5, 30.38], [-8.71, 2.81, 29.36], [-3.3, 9.68, 28.09], [-9.79, 4.06, 28.09], [-9.25, 1.24, 28.09], [-1.67, 1.24, 28.09], [-8.71, -5.94, 26.93], [-8.7, 2.81, 25.77], [-1.14, 2.79, 25.73], [-0.59, 0.02, 25.74], [-7.09, -5.63, 25.73], [-3.26, 9.67, 24.51], [-8.64, -5.98, 23.43], [-7.64, 1.56, 23.42], [-8.15, 4.32, 23.4], [-10.31, 2.52, 23.41], [-8.7, 2.75, 22.23], [-3.3, 0.94, 33.08], [-6.56, 4.7, 32.72], [-6.02, 1.85, 32.73], [-3.82, 3.75, 32.73], [-6.55, 0.31, 31.89], [-5.47, 3.43, 30.67], [-2.23, -0.3, 30.39], [-2.77, 2.47, 30.39], [-4.9, 0.62, 30.38], [-3.3, 0.93, 29.36], [-6.54, 0.31, 28.09], [-4.38, 2.18, 28.09], [-3.84, -0.63, 28.09], [-7.09, 3.12, 28.09], [-5.47, 3.44, 26.92], [-3.3, 0.94, 25.8], [-6.52, 4.67, 25.73], [-6.0, 1.88, 25.74], [-3.86, 3.75, 25.72], [-6.54, 0.34, 24.5], [-5.48, 3.46, 23.29], [-2.19, -0.34, 23.29], [-2.82, 2.53, 23.35], [-4.89, 0.66, 23.39], [-3.23, 0.9, 22.33], [-4.39, 6.56, 33.08], [-5.48, -0.93, 32.72], [-4.93, -3.78, 32.73], [-2.73, -1.88, 32.73], [-7.63, 5.93, 31.89], [-4.38, -2.19, 30.67], [-3.31, 5.32, 30.39], [-3.85, 8.1, 30.39], [-5.98, 6.25, 30.38], [-4.38, 6.56, 29.36], [-7.63, 5.93, 28.09], [-5.46, 7.81, 28.09], [-4.92, 4.99, 28.09], [-6.0, -2.51, 28.09], [-4.38, -2.19, 26.93], [-4.38, 6.55, 25.77], [-5.46, -0.96, 25.73], [-4.91, -3.74, 25.72], [-2.77, -1.87, 25.73], [-7.62, 5.9, 24.47], [-4.39, -2.17, 23.45], [-3.31, 5.36, 23.37], [-3.83, 8.12, 23.38], [-5.97, 6.23, 23.32], [-4.41, 6.62, 22.25]], "relaxed_positions_A": [[-6.49, -3.74, 7.24], [-4.33, -2.49, 8.74], [-6.49, -1.25, 11.06], [-4.33, 0.0, 12.55], [-4.33, -2.5, 14.82], [-6.5, -1.25, 16.35], [-6.65, -3.61, 19.72], [-3.88, -3.07, 20.29], [-8.66, 0.01, 7.24], [-6.49, 1.25, 8.74], [-8.65, 2.5, 11.06], [-6.49, 3.75, 12.55], [-6.49, 1.25, 14.82], [-8.66, 2.54, 16.3], [-8.8, 0.23, 18.62], [-6.74, 1.54, 20.29], [-4.33, 0.01, 7.24], [-2.16, 1.25, 8.74], [-4.32, 2.5, 11.06], [-2.16, 3.75, 12.55], [-2.16, 1.25, 14.82], [-4.32, 2.5, 16.34], [-4.29, -0.07, 19.87], [-1.3, 1.89, 20.43], [-6.49, 3.75, 7.24], [-4.33, 5.0, 8.74], [-6.49, 6.25, 11.06], [-4.33, 7.5, 12.55], [-4.33, 5.0, 14.82], [-6.4, 6.31, 16.42], [-6.54, 3.7, 18.39], [-4.44, 5.03, 19.87], [-8.66, -7.49, 7.24], [-8.66, 5.0, 8.74], [-8.65, -5.0, 11.06], [-6.49, -3.75, 12.55], [-8.66, 5.0, 14.82], [-8.65, -5.01, 16.33], [-0.04, 0.12, 18.58], [-8.6, 4.77, 20.1], [-2.16, 3.75, 7.24], [-8.66, -2.49, 8.74], [-2.16, 6.25, 11.06], [-8.66, 0.0, 12.55], [-8.66, -2.5, 14.82], [-2.11, 6.26, 16.32], [-2.13, 3.85, 18.58], [-9.61, -1.79, 20.43], [-4.33, 7.5, 7.24], [-2.16, 8.75, 8.74], [-2.16, -1.25, 11.06], [-2.16, 11.25, 12.55], [-2.16, 8.75, 14.82], [-2.18, -1.26, 16.33], [-4.21, 7.45, 18.29], [-1.96, 9.1, 20.38], [-7.63, -2.83, 33.13], [-2.23, 8.43, 32.77], [-1.68, 5.58, 32.78], [-8.14, -0.02, 32.78], [-2.22, 4.04, 31.94], [-9.79, -0.34, 30.72], [-6.56, -4.07, 30.44], [-7.09, -1.3, 30.44], [-9.23, -3.15, 30.43], [-7.63, -2.84, 29.41], [-2.21, 4.04, 28.14], [-8.71, -1.59, 28.14], [-8.17, -4.4, 28.14], [-2.75, 6.85, 28.14], [-9.79, -0.34, 26.96], [-7.63, -2.85, 25.83], [-2.2, 8.41, 25.79], [-1.67, 5.6, 25.78], [-8.17, -0.05, 25.78], [-2.25, 4.05, 24.54], [-9.8, -0.31, 23.51], [-6.55, -4.07, 23.4], [-7.08, -1.29, 23.31], [-9.22, -3.17, 23.45], [-7.67, -2.83, 22.32], [-8.72, 2.79, 33.13], [-1.15, 2.8, 32.77], [-0.6, -0.05, 32.78], [-7.06, -5.65, 32.78], [-3.3, 9.66, 31.94], [-8.71, -5.96, 30.72], [-7.64, 1.55, 30.44], [-8.18, 4.33, 30.44], [-10.31, 2.48, 30.43], [-8.71, 2.79, 29.41], [-3.3, 9.66, 28.14], [-9.79, 4.04, 28.14], [-9.25, 1.22, 28.14], [-1.67, 1.22, 28.14], [-8.71, -5.96, 26.96], [-8.69, 2.79, 25.83], [-1.15, 2.78, 25.77], [-0.6, -0.01, 25.79], [-7.09, -5.65, 25.78], [-3.27, 9.67, 24.56], [-8.64, -5.98, 23.51], [-7.68, 1.52, 23.46], [-8.11, 4.32, 23.42], [-10.27, 2.54, 23.46], [-8.67, 2.76, 22.3], [-3.3, 0.92, 33.13], [-6.56, 4.68, 32.77], [-6.01, 1.83, 32.78], [-3.82, 3.73, 32.78], [-6.55, 0.29, 31.94], [-5.46, 3.41, 30.72], [-2.23, -0.32, 30.44], [-2.76, 2.45, 30.44], [-4.9, 0.6, 30.43], [-3.3, 0.91, 29.41], [-6.54, 0.29, 28.14], [-4.38, 2.16, 28.14], [-3.84, -0.65, 28.14], [-7.08, 3.1, 28.14], [-5.46, 3.41, 26.95], [-3.3, 0.92, 25.84], [-6.52, 4.66, 25.77], [-6.01, 1.86, 25.78], [-3.86, 3.73, 25.77], [-6.54, 0.3, 24.55], [-5.45, 3.44, 23.41], [-2.19, -0.32, 23.35], [-2.82, 2.49, 23.39], [-4.89, 0.63, 23.44], [-3.25, 0.88, 22.34], [-4.39, 6.54, 33.13], [-5.48, -0.95, 32.77], [-4.93, -3.8, 32.78], [-2.73, -1.9, 32.78], [-7.63, 5.91, 31.94], [-4.38, -2.21, 30.72], [-3.31, 5.3, 30.44], [-3.85, 8.08, 30.44], [-5.98, 6.23, 30.43], [-4.38, 6.54, 29.41], [-7.63, 5.91, 28.14], [-5.46, 7.79, 28.14], [-4.92, 4.97, 28.14], [-6.0, -2.53, 28.14], [-4.38, -2.21, 26.95], [-4.38, 6.54, 25.82], [-5.46, -0.97, 25.78], [-4.91, -3.77, 25.77], [-2.77, -1.89, 25.77], [-7.61, 5.91, 24.53], [-4.41, -2.18, 23.49], [-3.31, 5.33, 23.42], [-3.83, 8.11, 23.41], [-5.96, 6.23, 23.37], [-4.4, 6.61, 22.31]], "largest_force_eV_per_A": 0.071}, "notes_on_the_results": {"warnings": ["Sb has few states at its Fermi level, which its faces, strain or doping can therefore move, and it's calculated without spin–orbit coupling.", "The joined cell has rearranged, moving an atom of Sb in Sb by 1.3 Å, and another search could end elsewhere."]}, "run_times": ["structure search with the learned potential PET-MAD and D3 (156 atoms): 304 s on 16 vCPUs (AMD EPYC).", "r²SCAN+rVV10 relaxation of a slab in our DFT code, 5 runs (56 to 156 atoms): 56 to 652 s each on 16 vCPUs (AMD EPYC, Intel Xeon).", "r²SCAN+rVV10 single point of a slab in our DFT code, 2 runs (156 atoms): 462 to 860 s each on 60 vCPUs (AMD EPYC).", "r²SCAN+rVV10 single point of a slab in our DFT code, 3 runs (56 to 100 atoms): 187 to 456 s each on 16 vCPUs (AMD EPYC, Intel Xeon)."]}